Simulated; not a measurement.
{"formula": "Y2HgI6", "space_group": "P-31m", "property": "electric field gradients and quadrupole couplings", "method": {"name": "r²SCAN+rVV10", "program": "dft", "known_error": "These runs use's own PAW data, which differ from the ground state's."}, "notes": ["The gradients are for atoms at rest. Vzz is the tensor's principal value of largest size. A coupling is the size of eQVzz/h, for the isotope's tabulated quadrupole moment Q (Stone, IAEA, INDC(NDS)-0833, 2021).", "Spin–orbit coupling is left out, which can move the gradients at and beside Hg and I. In our tests it moved some heavy elements' by next to nothing, and Bi's in Bi₂Se₃ by over half.", "We haven't compared a gradient at Hg with measurement, so the known error doesn't cover it.", "The remaining notes are on the crystal's structure and ground state.", "The gap of a halide in r²SCAN+rVV10 is typically 25 to 35% too narrow, by our tests."], "caution": "The crystal's structure or ground state is in some doubt; see the notes after the results.", "values": {"sites": {"Y": {"Vzz_1e21_V_per_m2": -0.54, "asymmetry": 0.0}, "Hg": {"Vzz_1e21_V_per_m2": -2.53, "asymmetry": 0.0, "Vzz_axis": "along c", "isotope": "201Hg", "quadrupole_coupling_size_MHz": 23.7, "highest_NQR_line_MHz": 11.8}, "I": {"Vzz_1e21_V_per_m2": -16.1, "asymmetry": 0.03, "isotope": "127I", "quadrupole_coupling_size_MHz": 267, "highest_NQR_line_MHz": 80.1}}}, "structure": {"cell": {"a": 7.587, "c": 8.603}, "sites": [["Y", "2c", "1/3", "2/3", 0], ["Hg", "1b", 0, 0, 0.5], ["I", "6k", 0.3539, 0, 0.2059]], "relaxed_in": "r²SCAN+rVV10", "starting_structure": "a calculated one from the Alexandria database"}, "ground_state": {"method": "r²SCAN+rVV10", "program": "dft", "energy_above_hull_meV_per_atom": 86, "magnetic_order": "none"}, "notes_on_the_results": {"notes": ["The remaining notes are on the crystal's structure and ground state.", "The crystal's strongest bonds, judged by their lengths, formed layers before its relaxation, and now form a three-dimensional network."]}, "run_times": {"this_property": ["r²SCAN+rVV10 single point with electric field gradients (9 atoms, 5×5×5 k-mesh): 20 s on 4 vCPUs (Intel Xeon)."]}}